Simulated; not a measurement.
{"material": "amorphous Ba₂Sc₂O₅ on SiGe₃", "family": "amorphous insulators on silicon, germanium and other cubic channels", "design": {"channel": "SiGe3", "host": "Sc", "guest": "Ba", "share": 0.5, "nitrogen": 0}, "what": "one periodic stack of amorphous Ba₂Sc₂O₅ and SiGe₃(001), with two interfaces", "formula": "Ba26Sc26Ge64O81Si24", "method": "A stack is periodic, with two abrupt interfaces on SiGe₃(001), and has no native oxide, interlayer, hydrogen or fixed charge. The insulator has just enough extra anions to take the electrons of the faces' cut bonds. The channel is an unstrained, ordered cell of eight atoms, and not a random alloy. The insulator was melted and quenched between the faces by the learned potential PET-MAD, with every mass set to 25 u, under restraints that keep the channel whole, its back bonds free of anions, the anions apart and the film unpolarised. Then r²SCAN relaxed it for up to about eight steps at one k-point, with the channel's inner planes held, and lined up the two sides by the potentials at their atoms. The insulator's edges are medians over 6 cells of the glass alone, which PET-MAD quenched and r²SCAN relaxed. They are from PBE0 with 1/ε∞ of exact exchange, in one snapshot of PET-MAD's zero-point and 300 K vibrations. The channel's edges are HSE06's at r²SCAN's lattice, with the valence edge raised as spin–orbit coupling raises r²SCAN's. The code is our DFT code, but for the channel's lattice and spin–orbit shift and the glass's ε∞, which are VASP's.", "check_against_measurements": {"summary": "This method failed its check, against internal photoemission from one group on 12 channels and photoemission from seven groups on silicon. Between channels, a change in the insulator's conduction edge over the channel's valence edge was 0.68 eV off (root mean square), where 0.5 was allowed and predicting no change gives 0.70. A change of insulator was 0.69 eV off for electrons, against 0.64, and 0.87 for holes, against 0.92. Without silica, both were about twice as far off as predicting no change. Against internal photoemission, the conduction edges of insulators other than silica lay 0.5 eV too low on silicon, on average, and 0.5 eV too high on germanium. Barriers for holes were 0.7 eV too high on average, and Al₂O₃'s and HfO₂'s on silicon 0.9 to 2.3 eV too high. Nine of the alloy channels weren't compared, SiGe among them. The channel's gap, which the barrier for electrons subtracts, is unchecked, as are the density, the permittivity and the bonds.", "properties": {}}, "caveats": ["The potential feels no long-range field, and it sets where the ions near the interface end up, and so the interface's dipole. Melting eight pairs again in r²SCAN moved their mean barriers by up to 0.7 eV, and the standard errors leave that out.", "A stack has a gap if r²SCAN gives it over 0.3 eV at its one k-point. The others are averaged in, and the mean is unsound if they are the majority.", "By our own rule, a cell is partly crystallised if its cations' strongest Bragg peak is over half a perfect crystal's. Glassy ones have 0.15 to 0.4 of it, and some lie between.", "The hybrid's gaps of these glasses can miss those of real films by about 2 eV either way. Silica's is 9.9 eV against a measured 8.9 (Afanas'ev and Stesmans, 2000)."], "this_stack": {"electron_barrier_ev": 1.36, "hole_barrier_ev": 2.561, "r2scan_gap_at_one_k_point_ev": 1.248}, "mean_of_all_stacks": {"electron_barrier_ev": 2.012, "hole_barrier_ev": 1.912, "percent_with_a_gap": 70.0}, "partly_crystallised": false, "strongest_bragg_peak_of_the_cations": 0.245, "mean_atom_of_the_channel_faces": {"bonds_to_insulator_anions": 2.062, "bonds_to_insulator_cations": 0.0, "bonds_along_the_face": 0.0, "share_with_under_four_bonds": 0.0}, "largest_force_left_ev_angstrom": 0.159, "quench_ps": 13.8, "structure_from_learned_potential": {"lattice_angstrom": [[11.229, 0.0, 0.0], [0.0, 11.229, 0.0], [0.0, 0.0, 35.694]], "sites_fractional": [["Ge", 0.0133, 0.018, 0.388], ["Ge", 0.2242, 0.2357, 0.3975], ["Ge", 0.9782, 0.4908, 0.3955], ["Ge", 0.2762, 0.7654, 0.3923], ["Ge", 0.4945, 0.9808, 0.382], ["Ge", 0.7699, 0.2626, 0.3903], ["Ge", 0.5164, 0.5106, 0.392], ["Ge", 0.7166, 0.7429, 0.394], ["Ge", 0.3662, 0.13, 0.3541], ["Ge", 0.3744, 0.6193, 0.3526], ["Ge", 0.8777, 0.1287, 0.3488], ["Ge", 0.8667, 0.629, 0.3561], ["Si", 0.1226, 0.3798, 0.3568], ["Si", 0.1291, 0.8731, 0.3542], ["Si", 0.6281, 0.3742, 0.3532], ["Si", 0.6281, 0.8677, 0.3465], ["Si", 0.2477, 0.9991, 0.3152], ["Si", 0.2461, 0.496, 0.3161], ["Si", 0.7512, 0.9997, 0.3133], ["Si", 0.749, 0.5009, 0.3155], ["Ge", 0.0065, 0.2579, 0.3139], ["Ge", 0.9989, 0.7504, 0.3166], ["Ge", 0.4989, 0.2519, 0.3157], ["Ge", 0.497, 0.7448, 0.3123], ["Ge", 0.1264, 0.1236, 0.2753], ["Ge", 0.3736, 0.3764, 0.2753], ["Ge", 0.1264, 0.6236, 0.2753], ["Ge", 0.3736, 0.8764, 0.2753], ["Ge", 0.6264, 0.1236, 0.2753], ["Ge", 0.8736, 0.3764, 0.2753], ["Ge", 0.6264, 0.6236, 0.2753], ["Ge", 0.8736, 0.8764, 0.2753], ["Ge", 0.0014, 0.9986, 0.2351], ["Ge", 0.2486, 0.2514, 0.2351], ["Ge", 0.0014, 0.4986, 0.2351], ["Ge", 0.2486, 0.7514, 0.2351], ["Ge", 0.5014, 0.9986, 0.2351], ["Ge", 0.7486, 0.2514, 0.2351], ["Ge", 0.5014, 0.4986, 0.2351], ["Ge", 0.7486, 0.7514, 0.2351], ["Ge", 0.3736, 0.1236, 0.1957], ["Ge", 0.3736, 0.6236, 0.1957], ["Ge", 0.8736, 0.1236, 0.1957], ["Ge", 0.8736, 0.6236, 0.1957], ["Si", 0.1264, 0.3764, 0.1957], ["Si", 0.1264, 0.8764, 0.1957], ["Si", 0.6264, 0.3764, 0.1957], ["Si", 0.6264, 0.8764, 0.1957], ["Si", 0.2486, 0.9986, 0.1573], ["Si", 0.2486, 0.4986, 0.1573], ["Si", 0.7486, 0.9986, 0.1573], ["Si", 0.7486, 0.4986, 0.1573], ["Ge", 0.0014, 0.2514, 0.1573], ["Ge", 0.0014, 0.7514, 0.1573], ["Ge", 0.5014, 0.2514, 0.1573], ["Ge", 0.5014, 0.7514, 0.1573], ["Ge", 0.1264, 0.1236, 0.118], ["Ge", 0.3736, 0.3764, 0.118], ["Ge", 0.1264, 0.6236, 0.118], ["Ge", 0.3736, 0.8764, 0.118], ["Ge", 0.6264, 0.1236, 0.118], ["Ge", 0.8736, 0.3764, 0.118], ["Ge", 0.6264, 0.6236, 0.118], ["Ge", 0.8736, 0.8764, 0.118], ["Ge", 0.0009, 0.003, 0.0758], ["Ge", 0.249, 0.2499, 0.0761], ["Ge", 0.0055, 0.4969, 0.076], ["Ge", 0.25, 0.747, 0.0774], ["Ge", 0.5071, 0.0002, 0.0772], ["Ge", 0.749, 0.2469, 0.0749], ["Ge", 0.5001, 0.5003, 0.0761], ["Ge", 0.7546, 0.7457, 0.0762], ["Ge", 0.3761, 0.1181, 0.0369], ["Ge", 0.3641, 0.615, 0.0351], ["Ge", 0.8739, 0.1192, 0.0319], ["Ge", 0.8815, 0.6209, 0.0341], ["Si", 0.1414, 0.3865, 0.0361], ["Si", 0.1393, 0.8841, 0.0393], ["Si", 0.6267, 0.3789, 0.0361], ["Si", 0.6393, 0.881, 0.0387], ["Si", 0.2739, 0.9797, 0.9973], ["Si", 0.2813, 0.4782, 0.9853], ["Si", 0.7799, 0.9603, 0.993], ["Si", 0.766, 0.4796, 0.9962], ["Ge", 0.9925, 0.2781, 0.9982], ["Ge", 0.0179, 0.7641, 0.9992], ["Ge", 0.4842, 0.2635, 0.9965], ["Ge", 0.4836, 0.7754, 0.0063], ["Sc", 0.3778, 0.7954, 0.5565], ["Ba", 0.4093, 0.1459, 0.8342], ["O", 0.7754, 0.1872, 0.6372], ["O", 0.1196, 0.9341, 0.822], ["O", 0.8672, 0.3817, 0.983], ["O", 0.5381, 0.7928, 0.5804], ["O", 0.6111, 0.1155, 0.5543], ["O", 0.6644, 0.6986, 0.8932], ["O", 0.7432, 0.0352, 0.4911], ["O", 0.3455, 0.7198, 0.89], ["O", 0.3237, 0.5431, 0.4963], ["O", 0.3237, 0.2874, 0.8851], ["O", 0.5809, 0.8899, 0.8367], ["Sc", 0.1357, 0.9645, 0.5591], ["O", 0.428, 0.0021, 0.7747], ["O", 0.8521, 0.6746, 0.5255], ["O", 0.2167, 0.2326, 0.8101], ["O", 0.7324, 0.8171, 0.4366], ["Sc", 0.5686, 0.6046, 0.9314], ["Sc", 0.3875, 0.3575, 0.4772], ["Ba", 0.493, 0.9105, 0.9155], ["O", 0.7812, 0.8959, 0.6894], ["Ba", 0.0044, 0.1073, 0.4832], ["O", 0.5335, 0.2549, 0.9478], ["Ba", 0.1574, 0.6594, 0.6213], ["O", 0.3234, 0.9818, 0.8715], ["O", 0.9976, 0.5449, 0.4404], ["O", 0.9254, 0.5184, 0.8969], ["O", 0.3492, 0.3471, 0.9792], ["O", 0.4407, 0.1434, 0.6346], ["Ba", 0.8362, 0.1211, 0.5704], ["O", 0.1996, 0.0534, 0.515], ["Ba", 0.9461, 0.0336, 0.6537], ["Sc", 0.8869, 0.6118, 0.7661], ["Sc", 0.3852, 0.7758, 0.6996], ["Ba", 0.5805, 0.3104, 0.64], ["Ba", 0.1185, 0.6512, 0.4901], ["O", 0.489, 0.906, 0.6837], ["O", 0.9639, 0.9526, 0.5372], ["Ba", 0.9679, 0.2838, 0.8102], ["O", 0.423, 0.8055, 0.5013], ["O", 0.1202, 0.1175, 0.4108], ["O", 0.3708, 0.545, 0.9502], ["Ba", 0.666, 0.8193, 0.5164], ["O", 0.3508, 0.7516, 0.8126], ["O", 0.5645, 0.5096, 0.5935], ["O", 0.01, 0.7912, 0.663], ["Ba", 0.5645, 0.085, 0.7234], ["O", 0.6171, 0.3173, 0.711], ["O", 0.9139, 0.6503, 0.6046], ["Sc", 0.0281, 0.5767, 0.854], ["O", 0.0916, 0.4815, 0.8117], ["O", 0.3957, 0.3601, 0.5345], ["Sc", 0.6499, 0.1881, 0.5048], ["O", 0.3811, 0.8839, 0.4014], ["Ba", 0.7314, 0.4648, 0.8569], ["O", 0.7522, 0.646, 0.7308], ["Ba", 0.7612, 0.4976, 0.4695], ["O", 0.1012, 0.0677, 0.603], ["O", 0.8625, 0.3832, 0.4065], ["Sc", 0.2497, 0.8361, 0.8515], ["O", 0.7226, 0.0005, 0.9537], ["Sc", 0.222, 0.3794, 0.8442], ["Sc", 0.8394, 0.7578, 0.643], ["Ba", 0.1948, 0.0299, 0.7661], ["O", 0.0195, 0.2523, 0.9492], ["O", 0.1739, 0.5185, 0.8865], ["O", 0.6992, 0.5199, 0.9579], ["Sc", 0.7425, 0.0063, 0.4386], ["Sc", 0.2223, 0.6391, 0.9241], ["O", 0.7564, 0.2429, 0.861], ["Ba", 0.8788, 0.7578, 0.9182], ["O", 0.3777, 0.8824, 0.9849], ["O", 0.3565, 0.483, 0.8196], ["O", 0.3082, 0.9314, 0.583], ["O", 0.5657, 0.5877, 0.506], ["Ba", 0.7798, 0.5051, 0.5697], ["O", 0.493, 0.7144, 0.739], ["Ba", 0.2756, 0.0149, 0.6477], ["Sc", 0.4174, 0.3723, 0.9213], ["Sc", 0.4503, 0.5186, 0.5466], ["O", 0.5675, 0.0196, 0.4231], ["O", 0.8781, 0.6571, 0.8257], ["O", 0.3745, 0.6686, 0.6562], ["Sc", 0.4302, 0.6456, 0.4709], ["O", 0.767, 0.3182, 0.5182], ["Sc", 0.9328, 0.7848, 0.5622], ["Ba", 0.7634, 0.2198, 0.9321], ["O", 0.615, 0.6266, 0.4101], ["Ba", 0.2363, 0.5942, 0.7678], ["O", 0.3525, 0.6337, 0.5771], ["O", 0.1138, 0.7729, 0.5589], ["Ba", 0.3637, 0.015, 0.4666], ["O", 0.549, 0.7452, 0.9624], ["O", 0.5883, 0.637, 0.8187], ["O", 0.9255, 0.9815, 0.4268], ["Ba", 0.6079, 0.9684, 0.6233], ["O", 0.7458, 0.193, 0.433], ["O", 0.1601, 0.4927, 0.9598], ["Sc", 0.0493, 0.7972, 0.7169], ["O", 0.0647, 0.3119, 0.8729], ["O", 0.8896, 0.8649, 0.9837], ["O", 0.4653, 0.4721, 0.437], ["Ba", 0.5935, 0.5028, 0.7567], ["Ba", 0.7274, 0.0607, 0.8235], ["O", 0.9335, 0.8192, 0.7684], ["O", 0.8247, 0.4419, 0.7752], ["Ba", 0.1493, 0.1114, 0.9007], ["Sc", 0.4996, 0.844, 0.7872], ["O", 0.663, 0.8935, 0.7574], ["Sc", 0.8435, 0.9517, 0.7409], ["O", 0.5137, 0.488, 0.8898], ["O", 0.8379, 0.8869, 0.8528], ["O", 0.6591, 0.7099, 0.6523], ["Sc", 0.9759, 0.829, 0.8241], ["O", 0.0143, 0.9849, 0.7197], ["O", 0.034, 0.6241, 0.735], ["O", 0.085, 0.733, 0.9544], ["O", 0.4881, 0.2126, 0.4823], ["O", 0.2202, 0.0377, 0.961], ["Ba", 0.3856, 0.1574, 0.5618], ["Sc", 0.4329, 0.6124, 0.8473], ["Sc", 0.0491, 0.4104, 0.9189], ["Sc", 0.6544, 0.7776, 0.7107], ["O", 0.2664, 0.2761, 0.4428], ["O", 0.2684, 0.7097, 0.4378], ["O", 0.0866, 0.7423, 0.8638], ["O", 0.8284, 0.8812, 0.6027], ["Sc", 0.6997, 0.7586, 0.8424], ["Ba", 0.8262, 0.3033, 0.7151], ["O", 0.8098, 0.1189, 0.757], ["Sc", 0.5141, 0.6611, 0.6198], ["O", 0.2254, 0.819, 0.7202]]}, "structure_after_r2scan": {"lattice_angstrom": [[11.229, 0.0, 0.0], [0.0, 11.229, 0.0], [0.0, 0.0, 35.694]], "sites_fractional": [["Ge", 0.015, 0.019, 0.389], ["Ge", 0.224, 0.2352, 0.3976], ["Ge", 0.9751, 0.4889, 0.3971], ["Ge", 0.2758, 0.7666, 0.393], ["Ge", 0.494, 0.9801, 0.3852], ["Ge", 0.7689, 0.2633, 0.3925], ["Ge", 0.5149, 0.5136, 0.3933], ["Ge", 0.7177, 0.742, 0.3938], ["Ge", 0.3686, 0.1292, 0.3555], ["Ge", 0.374, 0.6209, 0.3533], ["Ge", 0.8769, 0.1295, 0.3503], ["Ge", 0.8676, 0.6269, 0.3565], ["Si", 0.1215, 0.3803, 0.3581], ["Si", 0.129, 0.8738, 0.3551], ["Si", 0.6272, 0.3747, 0.3552], ["Si", 0.6266, 0.8709, 0.3479], ["Si", 0.2489, 0.9994, 0.3156], ["Si", 0.2462, 0.4961, 0.3162], ["Si", 0.7515, 0.0002, 0.3135], ["Si", 0.748, 0.5, 0.3157], ["Ge", 0.0061, 0.258, 0.3142], ["Ge", 0.9994, 0.7507, 0.3165], ["Ge", 0.4996, 0.2524, 0.316], ["Ge", 0.498, 0.7459, 0.3126], ["Ge", 0.1264, 0.1236, 0.2753], ["Ge", 0.3736, 0.3764, 0.2753], ["Ge", 0.1264, 0.6236, 0.2753], ["Ge", 0.3736, 0.8764, 0.2753], ["Ge", 0.6264, 0.1236, 0.2753], ["Ge", 0.8736, 0.3764, 0.2753], ["Ge", 0.6264, 0.6236, 0.2753], ["Ge", 0.8736, 0.8764, 0.2753], ["Ge", 0.0014, 0.9986, 0.2351], ["Ge", 0.2486, 0.2514, 0.2351], ["Ge", 0.0014, 0.4986, 0.2351], ["Ge", 0.2486, 0.7514, 0.2351], ["Ge", 0.5014, 0.9986, 0.2351], ["Ge", 0.7486, 0.2514, 0.2351], ["Ge", 0.5014, 0.4986, 0.2351], ["Ge", 0.7486, 0.7514, 0.2351], ["Ge", 0.3736, 0.1236, 0.1957], ["Ge", 0.3736, 0.6236, 0.1957], ["Ge", 0.8736, 0.1236, 0.1957], ["Ge", 0.8736, 0.6236, 0.1957], ["Si", 0.1264, 0.3764, 0.1957], ["Si", 0.1264, 0.8764, 0.1957], ["Si", 0.6264, 0.3764, 0.1957], ["Si", 0.6264, 0.8764, 0.1957], ["Si", 0.2486, 0.9986, 0.1573], ["Si", 0.2486, 0.4986, 0.1573], ["Si", 0.7486, 0.9986, 0.1573], ["Si", 0.7486, 0.4986, 0.1573], ["Ge", 0.0014, 0.2514, 0.1573], ["Ge", 0.0014, 0.7514, 0.1573], ["Ge", 0.5014, 0.2514, 0.1573], ["Ge", 0.5014, 0.7514, 0.1573], ["Ge", 0.1264, 0.1236, 0.118], ["Ge", 0.3736, 0.3764, 0.118], ["Ge", 0.1264, 0.6236, 0.118], ["Ge", 0.3736, 0.8764, 0.118], ["Ge", 0.6264, 0.1236, 0.118], ["Ge", 0.8736, 0.3764, 0.118], ["Ge", 0.6264, 0.6236, 0.118], ["Ge", 0.8736, 0.8764, 0.118], ["Ge", 0.9995, 0.0027, 0.0772], ["Ge", 0.2483, 0.2504, 0.0771], ["Ge", 0.0039, 0.4977, 0.0768], ["Ge", 0.2492, 0.7467, 0.0781], ["Ge", 0.506, 0.0011, 0.0781], ["Ge", 0.7476, 0.2471, 0.0761], ["Ge", 0.4972, 0.5023, 0.0773], ["Ge", 0.7533, 0.7467, 0.0773], ["Ge", 0.3749, 0.1192, 0.038], ["Ge", 0.3623, 0.6156, 0.0357], ["Ge", 0.8712, 0.1184, 0.034], ["Ge", 0.8779, 0.6215, 0.0353], ["Si", 0.1384, 0.3854, 0.0372], ["Si", 0.1354, 0.8831, 0.0412], ["Si", 0.623, 0.3793, 0.0386], ["Si", 0.6365, 0.8803, 0.0401], ["Si", 0.2707, 0.9789, 0.0002], ["Si", 0.2742, 0.4772, 0.9883], ["Si", 0.7753, 0.9622, 0.9955], ["Si", 0.7608, 0.4793, 0.9993], ["Ge", 0.987, 0.2767, 0.0014], ["Ge", 0.0109, 0.7667, 0.0016], ["Ge", 0.4813, 0.2664, 0.999], ["Ge", 0.4823, 0.7748, 0.0083], ["Sc", 0.3686, 0.7994, 0.5576], ["Ba", 0.3911, 0.1317, 0.835], ["O", 0.7597, 0.182, 0.6449], ["O", 0.1053, 0.9208, 0.824], ["O", 0.8602, 0.3787, 0.9874], ["O", 0.5258, 0.7926, 0.583], ["O", 0.6122, 0.1012, 0.5501], ["O", 0.6506, 0.6928, 0.8954], ["O", 0.7523, 0.0336, 0.4895], ["O", 0.3338, 0.7123, 0.8928], ["O", 0.3149, 0.5525, 0.4986], ["O", 0.3129, 0.2785, 0.888], ["O", 0.5632, 0.8841, 0.8403], ["Sc", 0.1238, 0.9687, 0.5612], ["O", 0.4125, 0.9885, 0.7769], ["O", 0.8372, 0.6863, 0.5253], ["O", 0.2011, 0.2218, 0.8126], ["O", 0.7396, 0.8119, 0.4369], ["Sc", 0.5571, 0.5992, 0.9338], ["Sc", 0.3839, 0.3598, 0.4778], ["Ba", 0.4818, 0.9042, 0.916], ["O", 0.7605, 0.8871, 0.6927], ["Ba", 0.9919, 0.1126, 0.4849], ["O", 0.5287, 0.2568, 0.9507], ["Ba", 0.1398, 0.6572, 0.621], ["O", 0.3067, 0.972, 0.8748], ["O", 0.9923, 0.5481, 0.4418], ["O", 0.9156, 0.5081, 0.9001], ["O", 0.3444, 0.3458, 0.9832], ["O", 0.4358, 0.1454, 0.6333], ["Ba", 0.825, 0.1287, 0.5735], ["O", 0.1894, 0.0547, 0.5165], ["Ba", 0.931, 0.0205, 0.6565], ["Sc", 0.8665, 0.6034, 0.7698], ["Sc", 0.3652, 0.7703, 0.7015], ["Ba", 0.5681, 0.3137, 0.6439], ["Ba", 0.1106, 0.6625, 0.4898], ["O", 0.4676, 0.9017, 0.6854], ["O", 0.9505, 0.9613, 0.5416], ["Ba", 0.9522, 0.2753, 0.8135], ["O", 0.4152, 0.8112, 0.5026], ["O", 0.1219, 0.1172, 0.4124], ["O", 0.3619, 0.5417, 0.953], ["Ba", 0.6549, 0.8371, 0.5176], ["O", 0.3352, 0.7407, 0.8155], ["O", 0.542, 0.5055, 0.5956], ["O", 0.9881, 0.7745, 0.6663], ["Ba", 0.5514, 0.0724, 0.7254], ["O", 0.5929, 0.307, 0.7164], ["O", 0.8954, 0.6461, 0.6041], ["Sc", 0.0163, 0.568, 0.8569], ["O", 0.0802, 0.4712, 0.8155], ["O", 0.3755, 0.3601, 0.5349], ["Sc", 0.6532, 0.1852, 0.5011], ["O", 0.3804, 0.8829, 0.404], ["Ba", 0.7183, 0.4595, 0.8571], ["O", 0.7331, 0.6343, 0.7338], ["Ba", 0.7557, 0.5162, 0.4688], ["O", 0.0882, 0.0659, 0.6068], ["O", 0.8627, 0.3803, 0.4105], ["Sc", 0.2345, 0.8263, 0.8539], ["O", 0.7172, 0.005, 0.9568], ["Sc", 0.2102, 0.3691, 0.846], ["Sc", 0.8216, 0.7469, 0.6437], ["Ba", 0.1783, 0.0128, 0.7667], ["O", 0.0123, 0.2483, 0.953], ["O", 0.1641, 0.5093, 0.8892], ["O", 0.6936, 0.5217, 0.9612], ["Sc", 0.7452, 0.0009, 0.4375], ["Sc", 0.2102, 0.6335, 0.9262], ["O", 0.7509, 0.2364, 0.8634], ["Ba", 0.8639, 0.7402, 0.9216], ["O", 0.3743, 0.8812, 0.9886], ["O", 0.3463, 0.473, 0.8222], ["O", 0.298, 0.9347, 0.5843], ["O", 0.5552, 0.5874, 0.5096], ["Ba", 0.7511, 0.5154, 0.5663], ["O", 0.4741, 0.707, 0.7406], ["Ba", 0.2688, 0.0207, 0.6477], ["Sc", 0.4051, 0.3674, 0.9235], ["Sc", 0.4299, 0.5194, 0.5475], ["O", 0.5648, 0.0114, 0.4276], ["O", 0.8648, 0.6486, 0.8301], ["O", 0.3556, 0.663, 0.6586], ["Sc", 0.4238, 0.6511, 0.4726], ["O", 0.763, 0.3139, 0.5197], ["Sc", 0.9179, 0.7905, 0.5634], ["Ba", 0.7595, 0.2201, 0.9338], ["O", 0.6163, 0.6272, 0.4113], ["Ba", 0.222, 0.5858, 0.7696], ["O", 0.3388, 0.639, 0.5793], ["O", 0.0984, 0.7784, 0.5614], ["Ba", 0.3501, 0.0243, 0.466], ["O", 0.544, 0.7433, 0.964], ["O", 0.5728, 0.636, 0.8206], ["O", 0.9295, 0.9819, 0.4283], ["Ba", 0.5968, 0.9636, 0.626], ["O", 0.7386, 0.191, 0.4346], ["O", 0.1521, 0.4894, 0.9628], ["Sc", 0.0295, 0.7815, 0.72], ["O", 0.0548, 0.3012, 0.8762], ["O", 0.8842, 0.8666, 0.9857], ["O", 0.4632, 0.4793, 0.4389], ["Ba", 0.5717, 0.4954, 0.7596], ["Ba", 0.7098, 0.0544, 0.8258], ["O", 0.9137, 0.8048, 0.772], ["O", 0.8019, 0.4354, 0.7819], ["Ba", 0.1361, 0.102, 0.9034], ["Sc", 0.4858, 0.8308, 0.7892], ["O", 0.6475, 0.8784, 0.7614], ["Sc", 0.8247, 0.9383, 0.7438], ["O", 0.5016, 0.4833, 0.8925], ["O", 0.8233, 0.8809, 0.8556], ["O", 0.641, 0.7019, 0.6549], ["Sc", 0.9603, 0.8179, 0.8274], ["O", 0.9959, 0.9684, 0.7229], ["O", 0.0155, 0.6097, 0.7398], ["O", 0.0759, 0.7304, 0.9574], ["O", 0.485, 0.2167, 0.484], ["O", 0.2154, 0.0357, 0.9639], ["Ba", 0.3899, 0.1539, 0.5593], ["Sc", 0.4187, 0.6053, 0.8495], ["Sc", 0.0435, 0.4026, 0.921], ["Sc", 0.6369, 0.7644, 0.7122], ["O", 0.2676, 0.276, 0.4429], ["O", 0.2647, 0.711, 0.4386], ["O", 0.0728, 0.7336, 0.8684], ["O", 0.8148, 0.8787, 0.606], ["Sc", 0.6848, 0.7553, 0.8448], ["Ba", 0.8033, 0.2924, 0.7177], ["O", 0.7908, 0.1065, 0.7599], ["Sc", 0.4929, 0.6579, 0.621], ["O", 0.206, 0.8012, 0.725]]}, "definitions": "The barrier for holes is the channel's valence edge less the insulator's, and that for electrons is the insulator's conduction edge less the channel's. By our own rule, the glass's valence edge passes over one filled level for every 20 anions, which in oxides usually puts it 0.2 to 0.7 eV under the highest, and with nitrogen can put it further. Its conduction edge passes over up to as many empty levels that are spread over fewer than ten atoms.", "run_times": ["r²SCAN and HSE06 on the channel's crystal in our DFT code (8 atoms): 227 s on 16 vCPUs (AMD EPYC).", "melt, quench and vibrations of the glass with PET-MAD, 6 runs (99 atoms): 822 to 1,920 s each on 4 vCPUs (AMD EPYC, Intel Xeon).", "r²SCAN relaxation of the glass in our DFT code, 6 runs (99 atoms): 348 to 1,163 s each on 16 vCPUs (Intel Xeon).", "levels of the glass in our DFT code, once with HSE06 and twice with dielectric-dependent PBE0, 6 runs (99 atoms): 363 to 711 s each on 16 vCPUs (AMD EPYC, Intel Xeon).", "melt and quench of the insulator on the channel with PET-MAD, 10 runs (221 atoms): 769 to 3,725 s each on 16 vCPUs (AMD EPYC).", "r²SCAN relaxation of the stack in our DFT code, 10 runs (221 atoms): 287 to 853 s each on 16 vCPUs (AMD EPYC, Intel Xeon)."]}